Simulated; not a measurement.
{"material": "HfO2 with Si on 6.25% of the cation sites and Ce on 6.25% of the cation sites, stress-free", "series": ["Fluorite oxides with 2 Si on cation sites and 2 Ce on cation sites, in a cell of 32 formula units, stress-free: the host changes", "HfO2 with n Si on cation sites and n Ce on cation sites, in a cell of 32 formula units, stress-free: the number n changes", "HfO2 with 2 Si on cation sites and 2 X on cation sites, in a cell of 32 formula units, stress-free: the element X changes"], "method": "Plane-wave PAW DFT in our DFT code, with static nuclei, in a neutral periodic cell of 32 formula units, Hf28Si2Ce2O64. Structures were searched with the learned potential PET-MAD, which also proposed the steps, and relaxed on r²SCAN+rVV10's forces at the k-point (¼, ¼, ¼). Values in r²SCAN, PBEsol and LDA are each relaxed again in that functional, on its own lattice, and HSE06's are single points on the r²SCAN+rVV10 structures. Energies, gaps and charges are taken on four k-points that include Γ, after a search for lower electronic states, which also tries spin in the main method, and in the others if the gap is narrow. A gap is between the last filled and the first empty level there, a defect's included. The smooth cutoff is centred at 570 eV, or 510 eV in HSE06. The cell's edges are free and its angles held. The polar phase's long axis is a, its polar and spacer layers alternate along b, and its polar axis is c. Space groups are those of the pure oxides. The starting state was tested for a plateau by relaxing its atoms further, towards 0.001 eV/Å, and then its cell if they moved, and any fall of over 0.5 meV per formula unit was kept. The reversed states and any minimum on a route weren't tested so. The cations are in one fixed quasi-random arrangement. Coordinations are Hoppe's effective ones, with their weighted bond lengths. The dopants' and vacancies' sites aren't searched again in the reversed state, so it can differ in energy. Uniform reversal is a climbing elastic band on which the rows of anions along c are held in step, as is the ions' net shift along a and b. The atoms are otherwise free. A barrier is its top over the starting state. That top wasn't tested for a second unstable direction, so a lower way may lie beside it. The polarisation is half the charge that a reversal moves along c, by Berry phases. Those phases, and the images' and the reversed state's energies, are at (¼, ¼, ¼). The steepest slope is the field along c at which the band's own path would run downhill throughout. Nothing is relaxed in a field, so it only estimates the intrinsic coercive field. Real films switch by nuclei and moving walls, at lower fields.", "known_errors": ["The checks against measurements give mean differences, for r²SCAN+rVV10 unless another method is named. Our marks were set beforehand. A value's is in brackets, and changes between compositions or stresses have to be within 50% of their size, with 80% going the right way.", "The polarisation by the tetragonal route, against spontaneous ones inferred from Y-doped HfO2 films: 12% off on 3 values (mark 20%). This met our marks.", "That polarisation, against √3 times the remanent one of (111) HfO2 films with Ce, Y or Zr: 2.1 times as large on 5 values (mark 20%); the changes are 46% off; 2 of 2 go the right way. This missed our marks. A remanent value counts only the part of a film that is polar and switches.", "The steepest slope of a uniform reversal's energy against its polarisation, on the route where it's least, against the coercive fields along c of (111) HfO2 films with Ce, Y or Zr: 7.7 times as large on 5 values (mark 50%). This missed our marks. Films switch by nuclei and moving walls.", "Barriers have no measured values. Other dopants weren't checked, nor the effects of vacancies or strain.", "VASP's r²SCAN+rVV10 differs by 4% on 22 barriers (of 74 meV per formula unit on average).", "In undoped crystals, on 24 barriers (of 106 meV per formula unit on average), the differences from the RPA are 5% for r²SCAN+rVV10, 7% for r²SCAN, 5% for PBEsol, 9% for LDA and 12% for HSE06.", "The free path is searched twice, the second time harder, and the lower sound one is kept. ", "Our DFT code warns that the Berry phases' mesh is coarse, but 2×2×4 k-points changed 15 polarisations by 0.3% at most.", "Another quasi-random arrangement of the dopants changed 48 uniform barriers by 11% on average, and 37 meV per formula unit at most."], "doubts": ["Some of these results are doubtful; see the notes after them."], "starting_state": {"r²SCAN+rVV10": {"a_b_c_A": [5.28, 5.041, 5.053], "volume_per_cation_site_A3": 33.63, "by_element": {"Si": {"coordination": 4.3, "bond_A": 1.711, "bader_charge_e": 3.28}, "Hf": {"coordination": 6.5, "bond_A": 2.122, "bader_charge_e": 2.73}, "Ce": {"coordination": 6.6, "bond_A": 2.257, "bader_charge_e": 2.42}, "O": {"coordination": 3.0, "bond_A": 2.076, "bader_charge_e": -1.37}}, "mean_anion_shifts_from_fluorite_A": {"tetragonal_along_a": 0.369, "polar_along_c": 0.233, "antipolar_along_c": 0.262}}, "gap_eV": {"r²SCAN+rVV10": 2.53, "HSE06": 4.15}}, "uniform_reversal": {"by the tetragonal structure": {"motion": "The threefold oxygens go back through their fluorite sites, and the same layers end polar.", "no_band_to_a_reversed_state": "In r²SCAN+rVV10 the reversed state relaxed to a structure nearer to the tetragonal phase. It ended 0.29 Å rms from the pure tetragonal phase, with 0 atoms over 0.7 Å from its sites, and 8% of the way to the polar phase.", "r²SCAN+rVV10": {"tetragonal_minimum": "a distorted one, in which only 32% of the Hf and Zr that could have eight bonds keep them", "anions'_mean_travel_against_the_cations_A": 0.259, "effective_charge_of_an_anion_over_that_travel_e": -1.95, "images": {"charge_switched_uC_per_cm2": [0.0, 3.6, 7.8, 12.6, 26.8, 42.0, 48.3], "energy_meV_per_formula_unit": [0.0, 6.9, 8.9, 12.4, -12.7, -49.9, -60.0], "largest_force_left_eV_per_A": 0.06}}, "top": {"r²SCAN+rVV10": {"a_b_c_A": [5.291, 5.054, 5.045], "volume_per_cation_site_A3": 33.73, "by_element": {"Si": {"coordination": 4.3, "bond_A": 1.705, "bader_charge_e": 3.29}, "Hf": {"coordination": 6.2, "bond_A": 2.111, "bader_charge_e": 2.73}, "Ce": {"coordination": 6.6, "bond_A": 2.257, "bader_charge_e": 2.42}, "O": {"coordination": 2.9, "bond_A": 2.069, "bader_charge_e": -1.37}}, "mean_anion_shifts_from_fluorite_A": {"tetragonal_along_a": 0.358, "polar_along_c": 0.159, "antipolar_along_c": 0.136}}, "gap_eV": {"r²SCAN+rVV10": 2.47, "HSE06": 4.06}}}, "with the layers changing roles": {"motion": "The spacer layers turn polar as the polar ones turn into spacers. Halfway is the Pbcn structure, or the tetragonal one where the antipolar shift vanishes.", "no_band_to_a_reversed_state": "In r²SCAN+rVV10 the reversed state relaxed to a structure nearer to the tetragonal phase. It ended 0.29 Å rms from the pure tetragonal phase, with 0 atoms over 0.7 Å from its sites, and 8% of the way to the polar phase."}, "across the cation planes": {"motion": "The threefold oxygens go on through a plane of cations, by the Pbcm structure. That moves charge the opposite way to the other two routes.", "no_band_to_a_reversed_state": "In r²SCAN+rVV10 the reversed state relaxed to a structure nearer to the tetragonal phase. It ended 0.29 Å rms from the pure tetragonal phase, with 0 atoms over 0.7 Å from its sites, and 6% of the way to the polar phase."}}, "notes_on_the_results": {"doubts": ["In r²SCAN, the polar phase relaxed to a structure nearer to the tetragonal phase. It ended 0.42 Å rms from the pure tetragonal phase, with 3 atoms over 0.7 Å from its sites, and 34% of the way to the polar phase."]}, "run_times": ["tighter r²SCAN+rVV10 relaxations of the phases in our DFT code, 13 runs (96 atoms): 84 to 137 s each on 8 vCPUs (AMD EPYC 9755).", "one route's r²SCAN+rVV10 relaxations and elastic bands in our DFT code, with starts and steps from PET-MAD, 3 runs (96 atoms): 461 to 1,434 s each on 8 vCPUs (AMD EPYC 9755).", "r²SCAN+rVV10 single points in our DFT code, with a search for lower electronic states and Bader charges (96 atoms): 1,844 s on 8 vCPUs (AMD EPYC 9755).", "the phases, bands and saddle relaxed again in r²SCAN, in our DFT code, with steps from PET-MAD (96 atoms): 637 s on 8 vCPUs (AMD EPYC 9755).", "tighter r²SCAN relaxations of the phases in our DFT code (96 atoms): 317 s on 8 vCPUs (AMD EPYC 9755).", "r²SCAN single points in our DFT code, with a search for lower electronic states (96 atoms): 665 s on 8 vCPUs (AMD EPYC 9755).", "the phases, bands and saddle relaxed again in PBEsol, in our DFT code, with steps from PET-MAD (96 atoms): 326 s on 8 vCPUs (AMD EPYC 9755).", "tighter PBEsol relaxations of the phases in our DFT code (96 atoms): 430 s on 8 vCPUs (AMD EPYC 9755).", "PBEsol single points in our DFT code, with a search for lower electronic states (96 atoms): 397 s on 8 vCPUs (AMD EPYC 9755).", "the phases, bands and saddle relaxed again in LDA, in our DFT code, with steps from PET-MAD (96 atoms): 601 s on 8 vCPUs (AMD EPYC 9755).", "tighter LDA relaxations of the phases in our DFT code (96 atoms): 280 s on 8 vCPUs (AMD EPYC 9755).", "LDA single points in our DFT code, with a search for lower electronic states (96 atoms): 276 s on 8 vCPUs (AMD EPYC 9755).", "HSE06 single points in our DFT code, with a search for lower electronic states (96 atoms): 78 s on one H100.", "r²SCAN+rVV10 single points in our DFT code, with a search for lower electronic states and Berry phases (96 atoms): 737 s on 8 vCPUs (AMD EPYC 9755).", "r²SCAN+rVV10 single points in our DFT code, with a search for lower electronic states (96 atoms): 504 s on 8 vCPUs (AMD EPYC 9755)."]}